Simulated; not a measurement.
{"formula": "La4CrGa12", "space_group": "Im-3m", "property": "relaxed structure and formation energy", "method": {"name": "r²SCAN", "program": "dft", "known_error": "On magnetic metals in our tests, it missed measured formation enthalpies by 0.08 eV per atom and volumes by 2% on average. Its competing phases and elements may have used any of our builds. Put on one zero, their energies agreed within 0.13 meV per atom in nine of ten, but about one magnetic run in fifty ended in another state."}, "notes": ["A learned potential took the relaxation's first steps, and DFT finished it. No distortion of lower symmetry was looked for, except any that an order of spins or orbitals brings, so the crystal may be unstable against one.", "The hull is built from a list of measured and predicted phases of these elements, in the same method. Most of those were relaxed by a learned potential and then loosely by DFT, which in a few left the potential's cell as it was.", "In our tests the cohesive energies of 22 transition metals missed by 0.4 eV per atom on average, and a compound carries its elements' errors in proportion.", "The states at the Fermi level are averaged over about 0.1 eV.", "A label such as Ga1 counts that element's sites, in the structure's order.", "Our list of phases has no other structure of this formula, so none was compared.", "r²SCAN puts the magnetic metals Cr, Fe and Co too low in energy beside many of their compounds, so one that has been made can seem unstable, most of all where that element is among its competing phases. In our tests, the formation energies of CoSb, Co₂P, Zr₂Co, HfCo₂, FeGe, FeSi and Cr₃Si lay about 0.1 to 0.2 eV per atom above measured ones, but those of Pt's alloys with Cr or Fe (CrPt₃, FePt, FePt₃ and Fe₃Pt) lay about as far below.", "r²SCAN can give a metal moments that are too large, or that the real one lacks, and can choose the wrong order."], "values": {"formation_energy_eV_per_atom": -0.544, "energy_above_hull_meV_per_atom": 101, "cohesive_energy_eV_per_atom": 3.68, "band_gap_eV": 0.0, "states_at_fermi_level_per_eV_per_atom": 0.4, "unenhanced_sommerfeld_coefficient_mJ_per_K2_per_mol_of_atoms": 0.94, "density_g_per_cm3": 6.68, "volume_Å3_per_atom": 21.11, "magnetic_order": "antiferromagnetic", "kind_of_order_is_decided_in_this_method": true, "net_moment_μB_per_formula_unit": 0.0, "dimensions_of_bonding": 3, "is_polar": false, "nearest_neighbours_Å": {"Cr–Ga": 2.77, "Ga–Ga": 2.81, "La–Ga": 3.17}, "neighbours": {"La": "12 Ga (6 at 3.17 and 6 at 3.21 Å) [distorted cuboctahedron]", "Cr": "6 Ga at 2.77 Å [octahedron]", "Ga1": "8 Ga (4 at 2.81 and 4 at 3.17 Å) and 4 La at 3.17 Å [cuboctahedron]", "Ga2": "1 Cr at 2.77 Å, 4 Ga at 2.81 Å and 4 La at 3.21 Å"}, "shortest_distances_of_other_pairs_Å": {"La–Cr": 3.88}, "lowest_mixture_of_other_formulas": [{"formula": "La3Ga8", "space_group": "Immm", "share_of_atoms": 0.647, "formation_energy_eV_per_atom": -0.727, "structure_is_from": "Alexandria"}, {"formula": "LaGa3", "space_group": "C2/m", "share_of_atoms": 0.235, "formation_energy_eV_per_atom": -0.682, "structure_is_by_analogy": true}, {"formula": "CrGa", "space_group": "P4/mmm", "share_of_atoms": 0.118, "formation_energy_eV_per_atom": -0.126, "structure_is_by_analogy": true}], "energy_above_that_mixture_meV_per_atom": 101}, "structure": {"cell": {"a": 8.953}, "sites": [["La", "8c", 0.25, 0.25, 0.25], ["Cr", "2a", 0, 0, 0], ["Ga", "12d", 0.25, 0, 0.5], ["Ga", "12e", 0.3096, 0, 0]], "relaxed_in": "r²SCAN", "before_relaxation": {"source": "a guess, made by putting other elements into another crystal's structure, and relaxing or resizing it with learned potentials", "space_group": "Im-3m", "cell": {"a": 8.957}, "sites": [["La", "8c", 0.25, 0.25, 0.25], ["Cr", "2a", 0, 0, 0], ["Ga", "12d", 0.25, 0, 0.5], ["Ga", "12e", 0.3076, 0, 0]]}}, "notes_on_the_results": {"notes": ["The formation energy is relative to double hcp La, antiferromagnetic bcc Cr and α-Ga.", "The relaxed crystal is itself among the listed phases, one built by analogy with a form of Dy₄CrGa₁₂."]}, "run_times": {"relaxation_and_ground_state": ["The learned potential PET-OMat, first guess at the structure, which DFT may not use (17 atoms): 7 s on 4 vCPUs (AMD EPYC).", "r²SCAN single point, 2 runs (17 atoms, spin-polarised): 13 s (3×3×3 k-mesh) and 22 s (5×5×5 k-mesh, light settings) on 4 vCPUs (Intel Xeon).", "r²SCAN single point, 5 runs (spin-polarised): from 9 s (17 atoms, 6×6×6 k-mesh, light settings) to 49 s (34 atoms, 108 k-points, light settings) on 16 vCPUs (Intel Xeon), summing to 2.1 min.", "r²SCAN relaxation (17 atoms, 5×5×5 k-mesh, spin-polarised, 6 steps): 17 s on 16 vCPUs (Intel Xeon).", "r²SCAN single point with band energies (34 atoms, 128 k-points, bands at 36 k-points, spin-polarised): 1.9 min on 16 vCPUs (Intel Xeon).", "Together these used 71 vCPU-minutes."]}}